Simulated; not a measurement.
{"formula": "LaSbS2Br2", "space_group": "P2_1/c", "property": "a calculation that gave no result", "of": "relaxed structure and ground state", "method": {"name": "r²SCAN", "program": "VASP 6.6.1", "in_general": "The crystal is relaxed with density functional theory in VASP, a plane-wave PAW code, using r²SCAN, a meta-GGA functional, with spin. DFT starts from a learned potential's guess (PET-MAD or PET-OMat) where that lies near the starting structure, and from the starting structure too where the guess goes far. A few collinear magnetic orders are tried wherever a moment survives, and the relaxation keeps the starting symmetry unless such an order lowers it. All this is at 0 K, for perfectly ordered crystals, without zero-point energy, spin–orbit coupling, a Hubbard U or long-range dispersion forces. VASP gives the energies, forces and stresses, and our own optimiser moves the atoms and the cell, with the stress corrected for the finite cutoff."}, "notes": ["Its times may leave out other runs that it had begun."], "structure": {"relaxed_in": null, "starting_structure": "a measured one from the Crystallography Open Database", "before_relaxation": {"space_group": "P2_1/c", "cell": {"a": 8.785, "b": 9.236, "c": 17.372, "beta": 104.09}, "sites": [["La", "4e", 0.1139, 0.1351, 0.2366], ["La", "4e", 0.3776, 0.6301, 0.2555], ["Sb", "4e", 0.2269, 0.6602, 0.946], ["Sb", "4e", 0.2304, 0.0446, 0.9536], ["S", "4e", 0.027, 0.6493, 0.4481], ["S", "4e", 0.1606, 0.666, 0.804], ["S", "4e", 0.1632, 0.0655, 0.8117], ["S", "4e", 0.4266, 0.6484, 0.448], ["Br", "4e", 0.0549, 0.6247, 0.1274], ["Br", "4e", 0.3385, 0.5607, 0.6593], ["Br", "4e", 0.3421, 0.1756, 0.6652], ["Br", "4e", 0.4224, 0.1276, 0.3679]]}}, "notes_on_the_results": {"notes": ["It was stopped before it finished."]}, "run_times": {"this_calculation": ["The learned potential PET-MAD, first guess at the structure, which DFT may not use (48 atoms): 16 s on 4 vCPUs (AMD EPYC).", "VASP, r²SCAN single point (48 atoms, 4 k-points, spin-polarised, light settings): 25 min on 16 vCPUs (Intel Xeon).", "The learned potential PET-OMat, finite-difference Hessian to precondition DFT's relaxation, 2 runs (48 atoms): 13 to 23 s each on 4 vCPUs.", "VASP, r²SCAN relaxation (48 atoms, 4 k-points, 9 steps): 2.4 h on 16 vCPUs (AMD EPYC).", "VASP, r²SCAN relaxation (48 atoms, 24 k-points, 10 steps): 7.0 h on 32 vCPUs (AMD EPYC).", "VASP, r²SCAN single point with band energies, unfinished (48 atoms, 12 k-points): 6.0 h on 16 vCPUs (AMD EPYC).", "VASP, r²SCAN single point with band energies, unfinished (48 atoms, 24 k-points): 10 h on 32 vCPUs (AMD EPYC).", "Together these used 686 vCPU-hours."]}}